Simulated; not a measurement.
{"formula": "FrRbAt2O6", "space_group": "Pm", "property": "effective masses", "method": {"name": "r²SCAN without spin–orbit coupling or phonons, as the bare bands' conductivity masses, averaged over each edge's carriers at 300 K", "program": "The DFT code and BoltzTraP2 26.3.1", "known_error": "Without spin–orbit coupling, masses in compounds of Tl, Pb, Bi, Po or At can be far off, and in our tests on two lead chalcogenides were about four times the measured ones or more."}, "notes": ["A carrier's mass is the harmonic mean over directions.", "The distance to the next band is the least at one k-point, among the states within 0.1 eV of the edge.", "Spin–orbit coupling on its heavy atoms can change the masses markedly.", "Coordinates of k are in the reciprocal axes of the conventional cell.", "The remaining notes are on the crystal's structure and ground state.", "Nearly all the compounds of At and Fr from which the hull is built are copies of like elements' compounds, so a missing competing phase is likelier than usual.", "Spin–orbit coupling, left out unless a result names it, is strong in At. In our r²SCAN tests it raised four astatides' formation energies by 0.2 eV per At atom, lowered KAtF₄'s by as much, and narrowed the astatides' gaps by up to 0.9 eV.", "The gap in r²SCAN is typically 20 to 30% too narrow, by our tests.", "With spin–orbit coupling a gap in r²SCAN is usually too narrow, so it needn't be nearer the real one than the gap without."], "values": {"electron_mass_mₑ": 0.47, "electron_masses_by_direction_mₑ": {"along c": 0.33, "along b": 0.44, "along a": 0.87}, "electron_density_of_states_mass_mₑ": 0.49, "effective_density_of_conduction_states_at_300_K_per_cm3": 8.5e+18, "conduction_bottom_at": "zone-boundary point k = (0.5, 0, 0)", "distance_to_the_next_conduction_band_eV": 0.15, "hole_mass_mₑ": 0.51, "hole_masses_by_direction_mₑ": {"at 5° from c": 0.43, "at 5° from the normal to the bc plane": 0.51, "along b": 0.62}, "hole_density_of_states_mass_mₑ": 0.48, "effective_density_of_valence_states_at_300_K_per_cm3": 8.4e+18, "valence_top_at": "zone-boundary point k = (0.5, 0, 0)", "distance_to_the_next_valence_band_eV": 0.59}, "structure": {"cell": {"a": 4.526, "b": 6.502, "c": 6.501, "beta": 90.31}, "sites": [["Fr", "1a", 0, 0, 0], ["Rb", "1b", -0.0018, 0.5, 0.5058], ["At", "1a", 0.5158, 0, 0.5135], ["At", "1b", 0.4829, 0.5, 0.0182], ["O", "1a", 0.945, 0, 0.4902], ["O", "1b", 0.0542, 0.5, 0.9873], ["O", "2c", 0.494, 0.2273, 0.7074], ["O", "2c", 0.5039, 0.2807, 0.2197]], "relaxed_in": "r²SCAN", "starting_structure": "a guess, made by putting other elements into another crystal's structure, with its cell estimated from like compounds, by learned potentials and a fit to DFT's volumes"}, "ground_state": {"method": "r²SCAN", "program": "dft", "energy_above_hull_meV_per_atom": 10, "magnetic_order": "none"}, "run_times": {"this_property": ["r²SCAN single point with band energies, 2 runs (10 atoms, 48 k-points): 19 s (bands at 14 k-points) and 64 s (bands at 84 k-points) on 4 vCPUs (Intel Xeon).", "r²SCAN single point with band energies, 4 runs (10 atoms, 48 k-points): from 13 s (bands at 258 k-points) to 30 s (bands at 320 k-points) on 16 vCPUs, summing to 83 s.", "BoltzTraP2, band interpolation and Boltzmann transport (10 atoms, 4 bands, 593 irreducible k-points): 34 s on 4 vCPUs (AMD EPYC).", "Together these used 30 vCPU-minutes."]}}